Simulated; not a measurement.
{"formula": "Ba4Te3Se", "space_group": "Pmmm", "property": "band gap under pressure", "method": {"name": "r²SCAN+rVV10, from cells of slightly less and more volume with the shape and atoms relaxed, at 0 K", "program": "dft", "known_error": "In our tests of r²SCAN on nine mostly stiff crystals without moments, the gap's dE/d ln V was on average 1.0 eV from the measured one and its dE/dP 7 meV per GPa, though a soft crystal's error per GPa can be many times that."}, "notes": ["The slopes leave out spin–orbit coupling, which can change them.", "The remaining notes are on the crystal's structure and ground state.", "The gap in r²SCAN+rVV10 is typically 20 to 30% too narrow, by our tests.", "With spin–orbit coupling a gap in r²SCAN+rVV10 is usually too narrow, so it needn't be nearer the real one than the gap without."], "structure": {"cell": {"a": 4.881, "b": 6.93, "c": 9.795}, "sites": [["Ba", "1a", 0, 0, 0], ["Ba", "1c", 0, 0, 0.5], ["Ba", "2t", 0.5, 0.5, 0.2628], ["Te", "1e", 0, 0.5, 0], ["Te", "2s", 0.5, 0, 0.2519], ["Se", "1g", 0, 0.5, 0.5]], "relaxed_in": "r²SCAN+rVV10", "starting_structure": "a calculated one from the Open Quantum Materials Database"}, "values": {"gap_slope_with_pressure_meV_per_GPa": -54.9, "gap_slope_with_log_volume_eV": 1.87, "least_direct_gap_slope_with_log_volume_eV": 1.87, "hydrostatic_bulk_modulus_GPa": 34.1}, "ground_state": {"method": "r²SCAN+rVV10", "program": "dft", "energy_above_hull_meV_per_atom": 17, "band_gap_eV": 1.93, "band_gap_with_spin_orbit_eV": 1.69, "magnetic_order": "none"}, "notes_on_the_results": {"notes": ["With 2% less and more volume (steps of 0.02 in ln V), and the shape and atoms relaxed, the pressure changes by +0.71 and −0.65 GPa, which is a bulk modulus of 34.1 GPa. Each 1% of volume changes a by 0.33%, b by 0.34% and c by 0.33%.", "The r²SCAN+rVV10 gap changes by −38 meV when squeezed and by +36 meV when stretched, so dE/d ln V is 1.87 eV and dE/dP is −54.9 meV per GPa.", "The gap stays direct, so the least direct gap has nearly the same slope."]}, "run_times": {"this_property": ["r²SCAN+rVV10 relaxation in a fixed cell, 6 runs (8 atoms, 120 k-points): from 8 s (1 step) to 13 s (3 steps) on 16 vCPUs, summing to 59 s.", "r²SCAN+rVV10 single point with band energies, 3 runs (8 atoms, 36 k-points, bands at 39 k-points): 19 to 20 s each on 4 vCPUs (Intel Xeon), summing to 59 s.", "Together these used 20 vCPU-minutes."]}}